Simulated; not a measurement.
{"formula": "Rb2Sc2NpS6", "space_group": "C2/m", "property": "relaxed structure and formation energy", "method": {"name": "r²SCAN+rVV10", "program": "dft", "known_error": "On compounds of Pa to Cm in our tests, with or without rVV10, it missed over 50 measured formation enthalpies by 0.07 to 0.08 eV per atom and 147 volumes by 2.2% on average."}, "notes": ["A learned potential took the relaxation's first steps, and DFT finished it. No distortion of lower symmetry was looked for, except any that an order of spins or orbitals brings, so the crystal may be unstable against one.", "The values with spin–orbit coupling rest on a further run, with no atom moved and the spins started along c. All the others leave it out. With Pa to Cm we haven't tested the coupling's effect on the formation energy against measurement, and it can differ much between functionals and between programs.", "The hull is built from a list of measured and predicted phases of these elements, in the same method. Most of those were relaxed by a learned potential and then loosely by DFT, which in a few left the potential's cell as it was.", "In our tests the cohesive energies of 22 transition metals missed by 0.4 eV per atom on average, and a compound carries its elements' errors in proportion.", "In our tests the cohesive energies of Th to Cm missed by up to 1 eV per atom.", "A label such as S1 counts that element's sites, in the structure's order.", "The formation energy is relative to bcc Rb, hcp Sc (ferromagnetic in r²SCAN+rVV10, unlike the real metal; the moments lower that metal by about 40 meV per Sc atom), α-Np and orthorhombic S₈.", "Our list of phases has no other structure of this formula, so none was compared.", "A partly filled 5f shell has several states in r²SCAN, and a calculation can end in one that is up to 0.1 eV per atom above the lowest, with another gap and another ranking of the magnetic orders.", "The moments on neptunium are the spins alone, without the orbital moment, which opposes the spin and is usually as large or larger. The real moments on neptunium, and their order, may be quite different, or they may vanish.", "Neptunium has no stable isotope, so this crystal is radioactive.", "With spin–orbit coupling a gap in r²SCAN+rVV10 is usually too narrow, so it needn't be nearer the real one than the gap without.", "r²SCAN+rVV10 can choose the wrong magnetic order, or give one to a crystal that really has none."], "caution": "Some of these results are doubtful; see the notes after them.", "values": {"formation_energy_eV_per_atom": -1.993, "energy_above_hull_meV_per_atom": 0, "cohesive_energy_eV_per_atom": 5.03, "band_gap_eV": 1.44, "gap_is_direct": false, "least_direct_gap_eV": 1.46, "density_g_per_cm3": 3.86, "volume_Å3_per_atom": 27.0, "magnetic_order": "antiferromagnetic", "kind_of_order_is_decided_in_this_method": false, "net_moment_μB_per_formula_unit": 0.0, "formation_energy_with_spin_orbit_eV_per_atom": -1.991, "band_gap_with_spin_orbit_eV": 1.28, "dimensions_of_bonding": 3, "is_polar": false, "nearest_neighbours_Å": {"Sc–S": 2.61, "Np–S": 2.69, "Rb–S": 3.27}, "neighbours": {"Rb": "6 S (2 at 3.27 and 4 at 3.32 Å)", "Sc": "6 S at 2.61 Å [ScS₆ octahedron, angles 85 to 93°]", "Np": "6 S at 2.69 Å [NpS₆ octahedron, angles 85 to 95°]", "S1": "2 Sc at 2.61 Å, 1 Np at 2.69 Å and 2 Rb at 3.32 Å", "S2": "2 Sc at 2.61 Å, 1 Np at 2.69 Å and 2 Rb at 3.27 and 3.32 Å"}, "shortest_distances_of_other_pairs_Å": {"Sc–Np": 3.84, "Sc–Sc": 3.84, "Rb–Rb": 3.84}, "lowest_mixture_of_other_formulas": [{"formula": "RbScS2", "space_group": "R-3m", "share_of_atoms": 0.643, "formation_energy_eV_per_atom": -2.024}, {"formula": "Np3S5", "space_group": "Pnma", "share_of_atoms": 0.168, "formation_energy_eV_per_atom": -2.07, "structure_is_from": "the Materials Project"}, {"formula": "RbNp2S6", "space_group": "Immm", "share_of_atoms": 0.126, "formation_energy_eV_per_atom": -1.56, "structure_is_from": "OQMD"}, {"formula": "RbSc3S5", "space_group": "Pnma", "share_of_atoms": 0.063, "formation_energy_eV_per_atom": -2.165, "structure_is_by_analogy": true}], "energy_above_that_mixture_meV_per_atom": -10}, "structure": {"cell": {"a": 6.636, "b": 11.555, "c": 8.056, "beta": 105.95}, "sites": [["Rb", "4g", 0, 0.1662, 0], ["Sc", "4h", 0, 0.3334, 0.5], ["Np", "2c", 0, 0, 0.5], ["S", "4i", 0.282, 0, 0.3159], ["S", "8j", 0.2319, 0.1713, 0.6834]], "relaxed_in": "r²SCAN+rVV10", "before_relaxation": {"source": "a calculated one from the Alexandria database", "space_group": "C2/m", "cell": {"a": 6.678, "b": 11.622, "c": 8.159, "beta": 105.97}, "sites": [["Rb", "4g", 0, 0.1666, 0], ["Sc", "4h", 0, 0.3332, 0.5], ["Np", "2c", 0, 0, 0.5], ["S", "4i", 0.2805, 0, 0.3186], ["S", "8j", 0.2305, 0.1709, 0.6811]]}}, "notes_on_the_results": {"notes": ["Through its 6 S, Sc shares edges with 3 Sc and 3 Np. Through its 6 S, Np shares edges with 6 Sc. That count leaves out Rb.", "The relaxed crystal is itself among the listed phases, one from Alexandria.", "The magnetic order is undecided, since the orders that were compared may have ended in different structures or states.", "Its gap is called direct or indirect in the zone of the magnetic cell, which is twice as large as the crystal's primitive cell and folds its bands. r²SCAN puts the filled 5f levels of neptunium too high and the empty ones too low, so the real gap may be much wider than r²SCAN's."]}, "run_times": {"relaxation_and_ground_state": ["The learned potential PET-OMat, first guess at the structure, which DFT may not use (11 atoms): 18 s on 4 vCPUs (AMD EPYC).", "r²SCAN+rVV10 single point, 6 runs (11 atoms): from 14 s (3×3×3 k-mesh, light settings) to 84 s (40 k-points, spin-polarised) on 4 vCPUs (Intel Xeon), summing to 5.0 min.", "r²SCAN+rVV10 single point, 8 runs (spin-polarised): from 12 s (22 atoms, 12 k-points, light settings) to 20 min (22 atoms, 90 k-points) on 16 vCPUs, summing to 24 min.", "r²SCAN+rVV10 relaxation, 3 runs (11 atoms, spin-polarised): from 63 s to 2.8 min (both of those: 180 k-points, 4 steps) on 16 vCPUs, summing to 5.5 min.", "r²SCAN+rVV10 single point with band energies, 3 runs (22 atoms, spin-polarised): from 4.6 min (12 k-points, bands at 12 k-points) to 21 min (90 k-points, bands at 94 k-points) on 16 vCPUs, summing to 33 min.", "r²SCAN+rVV10+SOC single point with band energies, 2 runs (22 atoms, 12 k-points): 8.0 min (bands at 12 k-points) and 34 min (with a search for the band edges over many further k-points) on 16 vCPUs (Intel Xeon).", "Together these used 28 vCPU-hours."]}}